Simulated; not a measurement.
{"formula": "ZnAlAsS", "space_group": "R3m", "property": "point defect", "of": {"defect": "Mn on Zn's site"}, "method": {"name": "r²SCAN supercell at one k-point, searched from several starting structures in PBEsol, corrected for its size, and set against HSE06's band edges", "program": "VASP 6.6.1, with our DFT code for the band edges and the permittivity, and pydefect 0.10.1 for the correction", "known_error": "Twenty-nine levels of Ti to Cu, nearly all in tetrahedral semiconductors, were 0.2 eV from measured ones on average, but both in gaps of over 3.5 eV were 0.8 too high; formation energies were 0.5 eV off for Schottky and Frenkel pairs, nearly all in halides, and a like calculation of neutral oxygen vacancies was 0.8 eV off."}, "notes": ["Charges from +3 to −3 were calculated, in a supercell of 48 atoms whose images lie 10.4 Å apart. There, at one mean-value k-point, away from Γ, VASP relaxed 38 defect structures with PBEsol, and then, with r²SCAN, the best at each charge that the defect held. A relaxation stops, often at its first step in the second functional, once it is predicted to gain under 4 meV more in the first or 8 meV in the second, and that gain is counted. One that runs out of steps may have up to 50 meV left. The size correction (after Kumagai and Oba) uses a static permittivity of 9.5 to 9.9 by axis.", "Where Mn has a partly filled d or f shell, its levels are less sure, since r²SCAN misplaces such a shell.", "Only the nearest neighbours are listed, so longer bonds may be left out.", "The remaining notes are on the crystal's structure and ground state.", "The gap in r²SCAN is typically 20 to 30% too narrow, by our tests."], "values": {"host_band_gap_eV": 2.27, "stable_charges": [0], "transition_levels": [], "formation_energy_with_fermi_level_at_valence_band_top_eV": {"0": 0.14, "-1": 2.86}, "formation_energy_with_fermi_level_in_mid_gap_eV": 0.14, "growth_for_these_energies": {"favours_the_defect": "most", "chemical_potentials_from_elements_at_0_K_eV": {"Mn": -0.31, "Zn": -0.03}, "in_equilibrium_with": ["solid ZnS from the Materials Project", "solid MnS from the Materials Project"]}, "unpaired_electrons": {"0": 5}}, "structure": {"cell": {"a": 3.932, "c": 19.068}, "sites": [["Zn", "3a", 0, 0, 0], ["Al", "3a", 0, 0, 0.4972], ["As", "3a", 0, 0, 0.8733], ["S", "3a", 0, 0, 0.3762]], "relaxed_in": "r²SCAN", "starting_structure": "a calculated one from the Alexandria database"}, "ground_state": {"method": "r²SCAN", "program": "our DFT code", "energy_above_hull_meV_per_atom": 3, "magnetic_order": "none"}, "notes_on_the_results": {"notes": ["Aligned by the mean electrostatic potential, HSE06's valence-band top lies 0.27 eV below r²SCAN's, and its conduction-band bottom 0.19 eV above r²SCAN's, whose gap is 1.81 eV with the supercell's settings. Unless it is said below, a deep level stays put while those edges move, so its depth changes by that edge's shift.", "The defect is neutral at every Fermi level, with no level in the gap. No negative state was found to be stable in the gap (though the crossing (0/−1) lies only 0.45 eV inside the conduction band).", "At a charge of 0, with five unpaired electrons and 97% of the atoms' spin on one Mn, it has 3 S at 2.45 Å and 1 As at 2.53 Å, where Zn had 3 S at 2.41 Å and 1 As at 2.42 Å.", "These energies put the crystal 3 meV per atom above its competing phases of other formulas, which is within the functional's error, so it is taken as level with them, which narrows the chemical potentials' range or fixes them.", "With the Fermi level at the valence-band top, the formation energy is 4.55 eV at a charge of +3, 2.66 eV at +2, 2.24 eV at +1, 6.40 eV at −2 and 10.12 eV at −3. By these runs those charges are never stable, and in a larger cell the defect may not keep them.", "Elemental Mn is taken as antiferromagnetic, body-centred cubic δ-Mn. That came out below α-Mn, the real form at room temperature, in the collinear magnetic orders that we calculated."]}, "run_times": {"this_property": ["Our DFT code, r²SCAN single point (4 atoms, 108 k-points): 5 s on 4 vCPUs (AMD EPYC).", "Our DFT code, HSE06 single point (4 atoms, 108 k-points): 8 s on 16 vCPUs (AMD EPYC).", "Our DFT code, r²SCAN single point with band energies (4 atoms, 256 k-points, bands at 4 k-points): 6 s on 4 vCPUs (AMD EPYC).", "Our DFT code, r²SCAN DFPT Γ-point phonons, permittivity and Born charges with their ground state (4 atoms, 196 k-points, further k-points of its own for the field's response): 27 s on 4 vCPUs (AMD EPYC).", "pydefect, finite-size charge corrections, 43 runs: 2 to 3 s each on 4 vCPUs, summing to 90 s.", "Its runs, timed or not, include those on the perfect crystal, and any on an element, but not those behind its hull of competing phases."]}}